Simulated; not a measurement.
{"formula": "Sc2Ti2Sb2N", "space_group": "I4/mmm", "property": "Bader charges", "method": {"name": "r²SCAN, with Bader's analysis of the density", "program": "our DFT code", "known_error": "In our tests on over 100 crystals, our DFT code's and VASP's mean charges of an element differed by 0.01 e in the median, and by about 0.3 e at most, in perchlorates, where our DFT code's match a calculation with all the electrons."}, "notes": ["A Bader charge is not an oxidation state: in a salt it's usually smaller, and in an alloy it also counts how the atoms share the space.", "Our own script averages the atoms' charges, and gives any maximum of the density on a bond between two like atoms of a non-metal or metalloid to those atoms.", "Electrons between the atoms, as in an electride, count as an atom's unless the density has a maximum there.", "The values leave out spin–orbit coupling.", "The remaining notes are on the crystal's structure and ground state.", "r²SCAN can give a metal moments that are too large, or that the real one lacks, and can choose the wrong order."], "caution": "The crystal's structure or ground state is in some doubt; see the notes after the results.", "values": {"mean_charges_e": {"Sc": 1.5, "Ti": 1.28, "Sb": -1.81, "N": -1.95}, "mean_basin_volumes_Å3": {"Sc": 11.9, "Ti": 11.0, "Sb": 35.0, "N": 12.4}}, "structure": {"cell": {"a": 4.175, "c": 14.727}, "sites": [["Sc", "4e", 0, 0, 0.1569], ["Ti", "4c", 0, 0.5, 0], ["Sb", "4e", 0, 0, 0.3578], ["N", "2a", 0, 0, 0]], "relaxed_in": "r²SCAN", "starting_structure": "a calculated one from the Alexandria database"}, "ground_state": {"method": "r²SCAN", "program": "our DFT code", "energy_above_hull_meV_per_atom": 83, "magnetic_order": "antiferromagnetic"}, "notes_on_the_results": {"notes": ["The remaining notes are on the crystal's structure and ground state.", "In its magnetic order, a distortion strains the crystal by up to 0.8% and shifts atoms by up to 0.02 Å, which is averaged out in the structure that is given."]}, "run_times": {"this_property": ["Our DFT code, r²SCAN single point with Bader charges (14 atoms, 400 k-points, spin-polarised): 94 s on 16 vCPUs (AMD EPYC)."]}}